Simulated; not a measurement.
{"formula": "Sr2MgCu2", "space_group": "P4/mbm", "property": "plasma frequency and Fermi velocity", "method": {"name": "r²SCAN", "program": "The DFT code and BoltzTraP2 26.3.1", "known_error": "In our tests on 28 metals, its plasma frequencies missed the measured ones by 13% in the median and were mostly too high, most of all in the magnets Fe and FeSn, at 1.7 and 2.6 times the measured."}, "notes": ["BoltzTraP2 interpolated the bands from 512 irreducible k-points. The sums over the Fermi surface are at 300 K, without spin–orbit coupling. The plasma frequency is Drude's, unscreened. All electrons are taken to have one mean free path λ, which isn't calculated. Correlations that make electrons heavier are left out."], "structure": {"cell": {"a": 7.886, "c": 4.335}, "sites": [["Sr", "4g", 0.18, 0.68, 0], ["Mg", "2b", 0, 0, 0.5], ["Cu", "4h", 0.3901, 0.8901, 0.5]], "relaxed_in": "r²SCAN", "starting_structure": "a calculated one from the Alexandria database"}, "values": {"plasma_frequency_eV": 3.92, "rms_fermi_velocity_1e5_m_per_s": 4.92, "resistivity_times_mean_free_path_1e-16_ohm_m2": 17.4, "lowest_plasma_frequency_eV": 3.79, "highest_plasma_frequency_eV": 3.99, "resistivity_times_mean_free_path_along_best_axis_1e-16_ohm_m2": 17.3, "resistivity_times_mean_free_path_along_worst_axis_1e-16_ohm_m2": 17.8}, "ground_state": {"method": "r²SCAN", "program": "dft", "energy_above_hull_meV_per_atom": 80, "magnetic_order": "none"}, "notes_on_the_results": {"notes": ["The plasma frequency is 3.99 eV in the ab plane and 3.79 along c, with a root mean square of 3.92. On their own k-mesh, these sums have 0.66 states per eV and atom at the Fermi level.", "The resistivity times λ is 17.3 × 10⁻¹⁶ Ω m² in the ab plane and 17.8 along c, with a harmonic mean of 17.4.", "The remaining notes are on the crystal's structure and ground state.", "Another structure of this formula, one from Alexandria in space group Immm, lies 9 meV per atom below the crystal."]}, "run_times": {"this_property": ["r²SCAN single point with band energies (10 atoms, 160 k-points, bands at 40 k-points): 34 s on 4 vCPUs (Intel Xeon).", "r²SCAN single point with band energies, 6 runs (10 atoms, 160 k-points): from 11 s (bands at 90 k-points) to 34 s (bands at 320 k-points) on 16 vCPUs (Intel Xeon), summing to 2.2 min.", "BoltzTraP2, band interpolation and Boltzmann transport, 4 runs (10 atoms, 8 bands): from 5 s (40 irreducible k-points) to 8 s (512 irreducible k-points) on 4 vCPUs (Intel Xeon), summing to 24 s.", "Together these used 39 vCPU-minutes."]}}